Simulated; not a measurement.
{"formula": "Y2Cu3InGa4", "space_group": "P-4m2", "property": "plasma frequency and Fermi velocity", "method": {"name": "r²SCAN", "program": "The DFT code and BoltzTraP2 26.3.1", "known_error": "In our tests on 28 metals, its plasma frequencies missed the measured ones by 13% in the median and were mostly too high, most of all in the magnets Fe and FeSn, at 1.7 and 2.6 times the measured."}, "notes": ["BoltzTraP2 interpolated the bands from 276 irreducible k-points. The sums over the Fermi surface are at 300 K, without spin–orbit coupling. The plasma frequency is Drude's, unscreened. All electrons are taken to have one mean free path λ, which isn't calculated. Correlations that make electrons heavier are left out."], "values": {"plasma_frequency_eV": 5.17, "rms_fermi_velocity_1e5_m_per_s": 7.52, "resistivity_times_mean_free_path_1e-16_ohm_m2": 14.5, "lowest_plasma_frequency_eV": 4.27, "highest_plasma_frequency_eV": 5.57, "resistivity_times_mean_free_path_along_best_axis_1e-16_ohm_m2": 12.6, "resistivity_times_mean_free_path_along_worst_axis_1e-16_ohm_m2": 21.0}, "structure": {"cell": {"a": 4.109, "c": 10.603}, "sites": [["Y", "2g", 0, 0.5, 0.2645], ["Cu", "1a", 0, 0, 0], ["Cu", "2g", 0, 0.5, 0.6255], ["In", "1b", 0.5, 0.5, 0], ["Ga", "1c", 0.5, 0.5, 0.5], ["Ga", "1d", 0, 0, 0.5], ["Ga", "2g", 0, 0.5, 0.8446]], "relaxed_in": "r²SCAN", "starting_structure": "a calculated one from the Alexandria database"}, "ground_state": {"method": "r²SCAN", "program": "dft", "energy_above_hull_meV_per_atom": 22, "magnetic_order": "none"}, "notes_on_the_results": {"notes": ["The plasma frequency is 5.57 eV in the ab plane and 4.27 along c, with a root mean square of 5.17. On their own k-mesh, these sums have 0.32 states per eV and atom at the Fermi level.", "The resistivity times λ is 12.6 × 10⁻¹⁶ Ω m² in the ab plane and 21.0 along c, with a harmonic mean of 14.5."]}, "run_times": {"this_property": ["r²SCAN single point with band energies (10 atoms, 256 k-points, bands at 50 k-points): 23 s on 4 vCPUs (AMD EPYC).", "r²SCAN single point with band energies, 4 runs (10 atoms, 256 k-points): from 12 s (bands at 126 k-points) to 24 s (bands at 320 k-points) on 16 vCPUs (AMD EPYC), summing to 72 s.", "BoltzTraP2, band interpolation and Boltzmann transport, 3 runs (10 atoms, 6 bands): from 6 s (50 irreducible k-points) to 8 s (126 irreducible k-points) on 4 vCPUs (AMD EPYC), summing to 21 s.", "Together these used 22 vCPU-minutes."]}}